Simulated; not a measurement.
{"material": "amorphous SiO₂/largely crystalline HfO₂ with an oxide layer of 75% Ba and 25% Tb", "family": "dipole layers between amorphous silica and largely crystalline hafnia", "design": {"dopant": "Tb", "codopant": "Ba", "share": 75}, "added_cations_1e14_per_cm2": {"Ba": 5.44, "Tb": 1.81}, "method": "Learned potentials made this structure. NEP89 quenched the two films, and PET-MAD relaxed them, and then, with every mass set to 25 u, melted the middle of the stack at 5000 K, held it at 3200 K for 4.5 ps, cooled it to 1400 K in 9 ps and then to 100 K, and relaxed it. r²SCAN in our DFT code at 500 eV (PAW, Γ point, dipole correction) then relaxed it for up to 12 steps, towards 0.12 eV/Å. Atoms tagged 0 stayed where the potentials put them, and those tagged 2 moved as one body. The undoped stacks' and crystalline oxides' values were calculated beforehand in our DFT code, with the same PAW files. A threshold shift is the vacuum step of a blank, which is the same stack with a layer of HfO₂, less this stack's. The learned potential is poor for open 4f shells, so it melted Y in place of Tb, and only the DFT relaxation tells the two apart. There Tb is trivalent, with its 4f electrons held in the core, so their levels are left out of the gap.", "check_against_measurements": "This method missed its check: for six elements, differences between mean shifts were 0.32 V off, where 0.25 was allowed and predicting no change gives 0.44. That supports a large change's direction, and not its size. The other quantities are unchecked. No measured shift was compared for Ba. No measured shift was compared for Tb.", "limits": "There is no silicon channel, gate metal or fixed charge, and the layer was put at the interface by hand. The potentials have no explicit long-range electrostatics. PET-MAD's energies favour large dipoles more than r²SCAN's do, so it probably exaggerates differences between layers. The slab's free faces can set its gap. The melt's height is fixed by an assumed volume for each oxide, which the added thickness mostly repeats.", "note": "This is one small glass. Its step scatters from glass to glass by 0.6 to 1.2 V, depending on the layer, so only the mean of many is a prediction. A state's shares are as our DFT code divides it among the atoms, and another division would give other shares.", "caution": "Some of these results are doubtful; see the notes after them.", "zero_of_the_shifts": "The blank only adds HfO₂ to HfO₂, which should shift nothing, yet its vacuum step lies 0.26 ± 0.05 V from that of the stack with no layer, for an unknown cause. So the zero of these shifts is unsure by about that much, and those from the blank were mostly more negative than the measured ones.", "threshold_shift_of_all_cells_V": {"mean": -1.059, "standard_error": 0.084, "cells": 127, "mean_from_the_stack_with_no_layer": -0.798}, "r2SCAN": {"vacuum_step_hafnia_less_silica_eV": -0.571, "slab_gap_eV": 3.881, "highest_filled_state_shares": {"O": 0.94, "Si": 0.0, "Hf": 0.04, "Tb": 0.0, "Ba": 0.02}, "lowest_empty_state_shares": {"O": 0.6, "Si": 0.05, "Hf": 0.24, "Tb": 0.01, "Ba": 0.1}, "threshold_shift_V": -1.021, "largest_force_left_eV_per_angstrom": 0.094, "dopants": {"Ba": {"effective_coordination_number": 5.52, "oxygen_bond_angstrom": 2.755, "share_of_its_oxygens_on_Si": 0.42, "share_of_its_oxygens_on_Hf": 0.65}, "Tb": {"effective_coordination_number": 4.86, "oxygen_bond_angstrom": 2.247, "share_of_its_oxygens_on_Si": 0.55, "share_of_its_oxygens_on_Hf": 0.55}}, "Si_O_Si_bridges": 42, "oxygens_on_one_Si": 12, "O_O_bonds": 0}, "structure_from_the_learned_potentials": {"cell_angstrom": [10.5, 10.5, 29.0], "elements": "O O O Si O Si O Si O O O Si Si O Si O Si O O Si O O O Si Si O O O Si Si O Si O Si O Si O Si O Si O O Si O Si O O O O Si O O O O O O O O O O Si O Si O Si O O O O O Si O O O O O Hf O Hf Hf Hf Hf O O O O Hf O O Hf O O Hf O O Hf O O Hf O O O Hf O O O O Hf O Hf Hf O O O Hf O Hf O Hf O Hf O O Hf O O O O O O O O O O Hf Hf O Hf O Hf O O Hf O O O Tb O O O Ba Ba O O Ba Ba Ba O Tb Ba O", "tags": "00010110010111000001011011011100011010101001101101001010110000110101000111112111221121212222221222112111212122122211121211122221211211212212211211111111111111111", "positions_angstrom": [[5.747, 2.725, 7.351], [1.735, 3.892, 5.382], [0.318, 4.396, 7.529], [6.345, 2.999, 8.813], [6.294, 5.914, 7.211], [3.89, 4.653, 9.742], [0.586, 4.309, 10.278], [0.259, 4.372, 5.902], [9.318, 0.576, 5.121], [9.893, 9.513, 12.31], [5.131, 6.697, 5.115], [0.625, 8.606, 11.768], [1.093, 4.888, 8.83], [1.684, 2.546, 12.018], [8.843, 1.992, 5.781], [10.344, 5.91, 5.498], [7.461, 5.685, 8.313], [9.013, 8.357, 5.761], [1.593, 8.544, 7.485], [6.562, 7.24, 10.93], [6.5, 4.325, 5.16], [5.744, 6.29, 11.927], [0.223, 7.051, 12.179], [5.953, 2.95, 5.762], [1.491, 8.023, 8.996], [7.838, 9.802, 13.882], [3.918, 0.04, 8.348], [0.564, 8.742, 10.102], [0.233, 6.072, 13.498], [4.4, 7.651, 9.058], [9.634, 3.344, 5.291], [9.035, 6.769, 5.963], [1.346, 0.962, 8.153], [1.64, 4.053, 11.488], [6.427, 3.665, 15.526], [6.416, 5.857, 5.582], [2.082, 8.984, 12.305], [2.049, 9.017, 6.002], [7.743, 2.836, 17.62], [10.226, 0.905, 8.184], [7.324, 6.418, 9.739], [4.352, 7.884, 7.454], [3.193, 3.701, 6.111], [1.063, 6.476, 8.908], [8.264, 9.492, 12.374], [0.735, 9.336, 5.145], [2.98, 8.107, 9.688], [2.62, 4.334, 8.826], [9.304, 1.963, 7.35], [7.404, 2.452, 16.098], [8.743, 6.346, 7.535], [9.842, 10.011, 7.457], [3.16, 4.692, 11.231], [4.4, 3.028, 5.198], [5.531, 8.274, 10.061], [3.531, 5.275, 6.592], [4.519, 6.05, 9.328], [5.082, 3.549, 9.75], [7.236, 1.981, 5.446], [2.794, 10.474, 6.11], [9.833, 9.723, 5.857], [7.792, 6.409, 5.007], [8.347, 1.447, 10.62], [7.022, 1.844, 9.699], [3.943, 6.858, 6.218], [9.645, 1.074, 9.701], [7.516, 4.09, 8.63], [7.732, 0.146, 11.364], [2.828, 7.73, 5.404], [3.059, 2.506, 7.233], [2.815, 0.906, 7.462], [8.667, 2.559, 11.756], [3.704, 4.452, 14.415], [4.038, 8.137, 18.247], [4.058, 2.104, 15.448], [4.07, 3.22, 17.981], [0.483, 5.625, 23.562], [1.03, 6.762, 14.69], [0.511, 3.857, 19.182], [0.364, 10.421, 19.855], [2.234, 8.29, 22.458], [7.482, 5.626, 23.562], [0.428, 1.426, 18.652], [9.384, 3.14, 20.29], [7.483, 6.878, 21.978], [4.636, 0.468, 18.636], [9.232, 8.289, 22.46], [0.56, 8.795, 18.678], [7.48, 4.154, 22.174], [5.729, 3.038, 22.464], [0.481, 9.404, 22.175], [9.231, 4.478, 23.99], [7.484, 0.374, 23.568], [7.48, 1.628, 21.987], [6.612, 1.008, 16.014], [0.482, 0.373, 23.568], [5.737, 9.726, 23.99], [2.232, 4.476, 23.992], [4.404, 0.509, 16.622], [2.48, 0.326, 20.04], [7.485, 9.407, 22.171], [1.812, 5.539, 19.359], [4.593, 4.058, 16.223], [5.61, 2.812, 20.306], [5.727, 1.67, 23.941], [7.038, 9.547, 17.795], [2.23, 6.918, 23.93], [0.521, 7.023, 19.821], [5.732, 6.921, 23.932], [3.981, 5.626, 23.56], [3.01, 2.67, 13.818], [3.979, 4.153, 22.172], [9.23, 9.725, 23.993], [9.234, 1.668, 23.941], [5.804, 7.777, 17.079], [9.274, 8.042, 20.402], [7.936, 9.821, 15.881], [2.229, 1.666, 23.943], [0.605, 1.508, 16.608], [5.729, 4.48, 23.986], [3.828, 9.315, 19.801], [1.17, 2.159, 14.697], [2.297, 8.129, 20.424], [2.23, 3.036, 22.467], [0.482, 6.877, 21.977], [3.982, 6.878, 21.977], [2.234, 9.724, 23.988], [6.895, 7.063, 18.614], [9.234, 6.919, 23.934], [4.939, 5.959, 16.685], [2.224, 3.108, 20.278], [0.482, 1.626, 21.985], [0.438, 3.482, 17.222], [8.717, 2.487, 15.145], [9.23, 3.038, 22.466], [3.819, 2.054, 19.715], [3.979, 1.627, 21.985], [5.735, 8.29, 22.458], [9.771, 10.492, 16.264], [3.984, 0.373, 23.568], [3.987, 9.406, 22.174], [4.722, 9.226, 15.895], [7.56, 8.737, 19.574], [0.482, 4.153, 22.175], [7.627, 8.124, 11.76], [4.382, 2.073, 12.617], [7.715, 1.986, 19.656], [9.443, 5.172, 13.887], [7.481, 7.851, 15.901], [8.774, 0.039, 19.792], [4.342, 5.62, 19.668], [1.867, 8.387, 16.517], [5.717, 8.815, 20.397], [9.885, 5.609, 18.924], [3.49, 6.882, 13.137], [6.298, 3.76, 12.63], [3.737, 0.244, 10.815], [2.362, 0.443, 16.708], [10.007, 3.006, 13.497], [8.718, 5.448, 16.695], [1.196, 4.797, 12.88]]}, "structure_after_r2SCAN": {"cell_angstrom": [10.5, 10.5, 29.0], "elements": "O O O Si O Si O Si O O O Si Si O Si O Si O O Si O O O Si Si O O O Si Si O Si O Si O Si O Si O Si O O Si O Si O O O O Si O O O O O O O O O O Si O Si O Si O O O O O Si O O O O O Hf O Hf Hf Hf Hf O O O O Hf O O Hf O O Hf O O Hf O O Hf O O O Hf O O O O Hf O Hf Hf O O O Hf O Hf O Hf O Hf O O Hf O O O O O O O O O O Hf Hf O Hf O Hf O O Hf O O O Tb O O O Ba Ba O O Ba Ba Ba O Tb Ba O", "tags": "00010110010111000001011011011100011010101001101101001010110000110101000111112111221121212222221222112111212122122211121211122221211211212212211211111111111111111", "positions_angstrom": [[5.747, 2.725, 7.351], [1.735, 3.892, 5.382], [0.318, 4.396, 7.529], [6.34, 3.002, 8.807], [6.294, 5.914, 7.211], [3.875, 4.646, 9.744], [0.552, 4.307, 10.25], [0.259, 4.372, 5.902], [9.318, 0.576, 5.121], [9.859, 9.405, 12.308], [5.131, 6.697, 5.115], [0.553, 8.445, 11.764], [1.098, 4.874, 8.824], [1.663, 2.473, 11.867], [8.843, 1.992, 5.781], [10.344, 5.91, 5.498], [7.461, 5.685, 8.313], [9.013, 8.357, 5.761], [1.593, 8.544, 7.485], [6.516, 7.19, 10.928], [6.5, 4.325, 5.16], [5.67, 6.222, 11.882], [0.045, 6.905, 12.077], [5.953, 2.95, 5.762], [1.49, 8.005, 8.991], [7.734, 9.88, 13.732], [3.918, 0.04, 8.348], [0.552, 8.696, 10.104], [0.075, 5.914, 13.384], [4.391, 7.64, 9.055], [9.634, 3.344, 5.291], [9.035, 6.769, 5.963], [1.346, 0.962, 8.153], [1.617, 4.008, 11.438], [6.467, 3.465, 15.269], [6.416, 5.857, 5.582], [2.003, 8.739, 12.366], [2.049, 9.017, 6.002], [7.704, 2.752, 17.437], [10.226, 0.905, 8.184], [7.31, 6.398, 9.738], [4.352, 7.884, 7.454], [3.193, 3.701, 6.111], [1.091, 6.46, 8.875], [8.228, 9.423, 12.291], [0.735, 9.336, 5.145], [2.974, 8.106, 9.676], [2.616, 4.302, 8.815], [9.304, 1.963, 7.35], [7.416, 2.278, 15.935], [8.743, 6.346, 7.535], [9.842, 10.011, 7.457], [3.13, 4.674, 11.217], [4.4, 3.028, 5.198], [5.523, 8.245, 10.057], [3.531, 5.275, 6.592], [4.488, 6.038, 9.298], [5.09, 3.563, 9.742], [7.236, 1.981, 5.446], [2.794, 10.474, 6.11], [9.833, 9.723, 5.857], [7.792, 6.409, 5.007], [8.302, 1.346, 10.54], [7.009, 1.801, 9.621], [3.943, 6.858, 6.218], [9.666, 1.063, 9.691], [7.516, 4.09, 8.63], [7.744, -0.032, 11.151], [2.828, 7.73, 5.404], [3.059, 2.506, 7.233], [2.815, 0.906, 7.462], [8.572, 2.418, 11.711], [3.681, 4.268, 14.241], [4.009, 7.943, 17.93], [4.096, 1.909, 15.233], [4.089, 3.04, 17.754], [0.461, 5.34, 23.296], [0.777, 6.6, 14.634], [0.478, 3.62, 18.942], [0.338, 10.253, 19.666], [2.212, 8.004, 22.191], [7.46, 5.341, 23.296], [0.379, 1.228, 18.419], [9.358, 2.86, 20.047], [7.462, 6.593, 21.712], [4.621, 0.234, 18.393], [9.21, 8.004, 22.194], [0.521, 8.601, 18.512], [7.459, 3.869, 21.908], [5.708, 2.753, 22.198], [0.46, 9.119, 21.908], [9.209, 4.193, 23.723], [7.462, 0.088, 23.302], [7.458, 1.342, 21.72], [6.602, 0.85, 15.906], [0.461, 0.087, 23.302], [5.715, 9.441, 23.724], [2.21, 4.191, 23.726], [4.403, 0.29, 16.385], [2.456, 0.075, 19.781], [7.463, 9.122, 21.905], [1.778, 5.292, 19.101], [4.63, 3.847, 16.005], [5.588, 2.558, 20.06], [5.705, 1.385, 23.674], [6.994, 9.35, 17.574], [2.209, 6.633, 23.664], [0.497, 6.781, 19.583], [5.71, 6.636, 23.666], [3.959, 5.34, 23.294], [3.001, 2.492, 13.66], [3.957, 3.867, 21.906], [9.208, 9.439, 23.726], [9.212, 1.383, 23.674], [5.772, 7.599, 16.796], [9.22, 7.743, 20.138], [7.941, 9.671, 15.71], [2.208, 1.381, 23.677], [0.57, 1.324, 16.388], [5.708, 4.195, 23.72], [3.8, 9.057, 19.533], [1.177, 1.932, 14.488], [2.315, 7.837, 20.149], [2.208, 2.75, 22.201], [0.46, 6.592, 21.711], [3.961, 6.593, 21.711], [2.213, 9.438, 23.721], [6.909, 6.842, 18.28], [9.213, 6.634, 23.668], [4.977, 5.786, 16.302], [2.204, 2.856, 20.015], [0.46, 1.34, 21.719], [0.452, 3.291, 16.974], [8.794, 2.202, 15.073], [9.208, 2.752, 22.2], [3.804, 1.812, 19.467], [3.957, 1.342, 21.719], [5.713, 8.004, 22.192], [9.837, 10.182, 16.067], [3.963, 0.088, 23.302], [3.965, 9.12, 21.908], [4.678, 9.04, 15.567], [7.535, 8.487, 19.337], [0.46, 3.867, 21.909], [7.591, 8.014, 11.797], [4.361, 1.931, 12.428], [7.662, 1.732, 19.411], [9.294, 4.968, 13.696], [7.452, 7.732, 15.599], [8.755, -0.223, 19.558], [4.277, 5.394, 19.417], [1.639, 8.337, 16.278], [5.676, 8.493, 20.12], [9.849, 5.355, 18.715], [3.558, 6.794, 13.338], [6.278, 3.673, 12.503], [3.517, 0.138, 10.8], [2.358, 0.312, 16.5], [9.981, 2.841, 13.368], [8.652, 5.304, 16.523], [1.127, 4.694, 12.834]]}, "notes_on_the_results": {"known_limit": "Where our DFT code holds a lanthanide's 4f shell in the core, it uses pslibrary's PAW files with an added f projector. That projector was set by agreement with VASP, so a repeat in VASP isn't wholly independent. "}, "run_times": ["melt and quench of 2 cells with the learned potential PET-MAD, 64 runs (161 atoms): 2,252 to 5,806 s each on 4 vCPUs (AMD EPYC, Intel Xeon).", "r²SCAN relaxation in our DFT code, 127 runs (161 atoms): 147 to 1,047 s each on 16 vCPUs (AMD EPYC, Intel Xeon).", "HSE06 single point in our DFT code, 4 runs (161 atoms): 501 to 868 s each on 16 vCPUs (AMD EPYC, Intel Xeon)."]}